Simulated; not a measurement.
{"formula": "ZnInGeAs3", "space_group": "Cm", "property": "point defect", "of": {"defect": "Zn vacancy"}, "method": {"name": "HSE06 supercell at one k-point, with the atoms held where r²SCAN+rVV10 left them after a search in PBEsol, and corrected for its size", "program": "VASP 6.6.1, with our DFT code for the band gap and the permittivities, our DFT code for the step to the valence-band top, and pydefect 0.10.1 for the correction", "known_error": "This sort of defect wasn't checked systematically, but donors' levels deeper than 0.1 eV were 0.3 eV from measured ones on average, and anion vacancies' 0.5 eV; those tests had no host whose gap r²SCAN closes. Any check of this hybrid's levels against measurement, here or in the notes, used r²SCAN's step from the supercell's highest filled level to the valence-band top. None was repeated with the hybrid's own step, which is used here. That step is calculated in our DFT code, and is taken to be the same in VASP."}, "notes": ["Only the nearest neighbours are listed, so longer bonds may be left out."], "caution": "Some of these results are doubtful; see the notes after them.", "values": {"host_band_gap_eV": 0.3, "stable_charges": [0, -1, -2], "transition_levels": [{"charges": "0/-1", "above_valence_band_eV": 0.03, "below_conduction_band_eV": 0.28}, {"charges": "-1/-2", "above_valence_band_eV": 0.12, "below_conduction_band_eV": 0.19}]}, "structure": {"cell": {"a": 13.531, "b": 4.082, "c": 5.804, "beta": 115.29}, "sites": [["Zn", "2a", 0, 0, 0], ["In", "2a", 0.3321, 0, 0.3172], ["Ge", "2a", 0.662, 0, 0.6373], ["As", "2a", 0.1545, 0, 0.8793], ["As", "2a", 0.5065, 0, 0.229], ["As", "2a", 0.8328, 0, 0.5982]], "relaxed_in": "r²SCAN+rVV10", "starting_structure": "a calculated one from the Alexandria database"}, "ground_state": {"method": "r²SCAN+rVV10", "program": "our DFT code", "energy_above_hull_meV_per_atom": 26, "magnetic_order": "none"}, "notes_on_the_results": {"notes": ["Charges from +2 to −2 were calculated, in a supercell of 48 atoms whose images lie 10.0 Å apart. There, at one mean-value k-point, away from Γ, VASP relaxed 26 defect structures with PBEsol, and then, with r²SCAN+rVV10, the best at each charge that the defect held. A relaxation stops, often at its first step in the second functional, once it is predicted to gain under 4 meV more in the first or 8 meV in the second, and that gain is counted. One that runs out of steps may have up to 50 meV left. The size correction (after Kumagai and Oba) uses a static permittivity of 14.4 to 15.1 by axis, from our DFT code's perturbation theory with r²SCAN. That functional gives this crystal next to no gap, so the permittivity is a rough one, from a coarse k-mesh that avoids the points of high symmetry.", "VASP then ran HSE06 on four of the defect's structures and on the perfect cell, with the atoms held. Those are the states that were stable in r²SCAN or might become so. The valence-band top is the perfect cell's highest level, moved by HSE06's own step from its k-point to the true top, and the gap of 0.3 eV is HSE06's by our DFT code. The step from the perfect cell's highest filled level to the valence-band top is 0.69 eV, by two HSE06 runs in our DFT code on r²SCAN+rVV10's structures: the perfect supercell at its one k-point, and the crystal's own cell on a k-mesh. Having only one k-point shifts that level, usually downwards through the exact exchange, and counting the step from it cancels that error.", "A hybrid can put a charge's structures and spins in another order than r²SCAN+rVV10 does, and tends to favour bonds between anions. So any other one that r²SCAN+rVV10 had relaxed was to be repeated too, if by r²SCAN+rVV10's differences of energy it would come within 0.2 eV of being stable in HSE06, within 0.5 eV at a charge that HSE06 hadn't yet run, or within 0.8 eV where it has more such bonds than r²SCAN+rVV10's choice. That added two runs, at a charge of +2 and 0. For the charge of 0, a state with two fewer such bonds lies 0.02 eV below the first one that HSE06 ran, and takes its place. r²SCAN+rVV10 had put it 0.08 eV above its own choice.", "As the Fermi level rises through the gap, the defect's charge goes from 0 to −1, then −2. (0/−1) lies 0.03 eV above the valence-band top and 0.28 eV below the conduction-band bottom. (−1/−2) lies 0.12 eV above the valence-band top and 0.19 eV below the conduction-band bottom. No positive state was found to be stable in the gap (though the crossing (+1/0) lies only 0.20 eV inside the valence band).", "Counting from the valence-band top, the study from r²SCAN+rVV10's energies, in the same gap, has (0/−1) not settled; (−1/−2) at 0.09 eV.", "At a charge of −2, its 4 nearest As (at first 2.42 to 2.47 Å away) move about 0.25 Å inwards. At a charge of −1, with one unpaired electron and 53% of the atoms' spin on two As, its 4 nearest As (at first 2.42 to 2.47 Å away) move about 0.25 Å inwards. At a charge of 0, one As atom nearby moves 1.0 Å towards the site, and then has 1 Ge at 2.56 Å, 1 As at 2.66 Å and 1 In at 2.73 Å.", "At a charge of 0 or above, the vacancy's holes can bond the anions around it in many ways. So further starting structures brought those anions together, or moved one towards the empty site. The most promising new structures, if any, were also relaxed in r²SCAN+rVV10, and count where it finds them clearly lower. A still lower one isn't ruled out. That near the conduction-band bottom, and at so high a charge, (−1/−2) may not lie in the gap at all, given the error of the correction for the cell's size.", "The charge −1 is stable by only 0.04 eV, which is within this method's error, so it may not be stable at all.", "The remaining notes are on the crystal's structure and ground state.", "The ground state's bands, in r²SCAN+rVV10, touch or overlap only slightly, and that functional can close a real gap."]}, "run_times": {"this_property": ["Our DFT code, r²SCAN single point, 2 runs (6 atoms): 9 s (64 k-points) and 33 s (576 k-points) on 4 vCPUs.", "Our DFT code, r²SCAN single point with band energies, 2 runs (6 atoms, 320 k-points): 16 s (bands at 414 k-points) and 26 s (bands at 1,353 k-points) on 16 vCPUs (AMD EPYC).", "Our DFT code, r²SCAN single point with band energies, 2 runs (6 atoms): 9 s (135 k-points, bands at 4 k-points) and 12 s (320 k-points, bands at 15 k-points) on 4 vCPUs (AMD EPYC).", "Our DFT code, HSE06 single point with band energies, 4 runs (6 atoms, 135 k-points): from 96 s (bands at 4 k-points) to 2.7 min (bands at 6 k-points) on 16 vCPUs (AMD EPYC), summing to 9.1 min.", "Our DFT code, r²SCAN DFPT permittivity and Born charges with their ground state (6 atoms, 72 k-points): 81 s on 16 vCPUs (AMD EPYC).", "Our DFT code, r²SCAN DFPT Γ-point phonons with their ground state (6 atoms, 72 k-points): 6.0 min on 16 vCPUs (AMD EPYC).", "pydefect, finite-size charge corrections, 24 runs: 2 to 3 s each on 4 vCPUs, summing to 50 s.", "Our DFT code, HSE06 single point of the perfect supercell for the step to the valence-band top (48 atoms, 1 k-point): 10 s on 16 vCPUs (Intel Xeon).", "Our DFT code, HSE06 single point with band edges for the step to the valence-band top (6 atoms, 140 k-points): 12 s on 16 vCPUs (Intel Xeon).", "Its runs, timed or not, include those on the perfect crystal, and the semilocal search for the defect's structures."]}}